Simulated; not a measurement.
{"formula": "LiSm2IrO6", "space_group": "P2_1/c", "property": "relaxed structure and formation energy", "method": {"name": "r²SCAN", "program": "our DFT code", "known_error": "On compounds of trivalent lanthanides with 4f in the core in our tests, it missed measured volumes by 1.5% and five formation enthalpies by 0.1 eV per atom on average. Its competing phases and elements may have used any of our builds. Put on one zero, their energies agreed within 0.13 meV per atom in nine of ten, but about one magnetic run in fifty ended in another state."}, "notes": ["A learned potential took the relaxation's first steps, and DFT finished it. No distortion of lower symmetry was looked for, except any that an order of spins or orbitals brings, so the crystal may be unstable against one.", "The values with spin–orbit coupling rest on a further run, with no atom moved and the spins started along c. All the others leave it out.", "The hull is built from a list of measured and predicted phases of these elements, in the same method. Most of those were relaxed by a learned potential and then loosely by DFT, which in a few left the potential's cell as it was.", "A label such as O1 counts that element's sites, in the structure's order.", "The formation energy is relative to bcc Li, rhombohedral Sm, fcc Ir and O₂ molecules.", "Our list of phases has no other structure of this formula, so none was compared.", "Sm is calculated as trivalent, with its 4f electrons held in the core, so their moment and levels are left out. Its PAW file is pslibrary's, regenerated with an added f projector that was set by agreement with VASP.", "Holding 4f in the core leaves false steps in formation energy from one lanthanide to the next. In our tests against measurement, and relative to La₂O₃, the sesquioxides in plain r²SCAN are bound too weakly by 0.4 eV for each Pr, 0.25 for Nd and 0.1 for Sm, and too strongly by up to 0.1 for Tb to Er and 0.2 for Tm. Gd's and Lu's, with 4f in the valence, are 0.15 and 0.2 too weak on that scale. The steps are smaller in alloys. The energy above the hull mostly cancels these steps. A frozen 4f shell overstates the lanthanides' contraction. In our r²SCAN tests against measured cells, insulators' volumes were typically 2% too large with Pr or Nd and 1 to 2% too small with Dy to Tm, against 0.5% too large with Y, La or Lu. Sm's empty 4f level may really lie below the conduction band, and narrow the gap.", "Its gap is called direct or indirect in the zone of the magnetic cell, which is twice as large as the crystal's primitive cell and folds its bands.", "Its values with spin–orbit coupling are our DFT code's without it, plus the changes that VASP finds in r²SCAN, since our DFT code can't add it with our PAW files that hold 4f electrons in the core.", "The magnetic orders were compared without spin–orbit coupling, which is strong on Ir, and can change which is lowest.", "r²SCAN can choose the wrong magnetic order, or give one to a crystal that really has none."], "caution": "Some of these results are doubtful; see the notes after them.", "structure": {"cell": {"a": 5.336, "b": 5.72, "c": 9.215, "beta": 123.4}, "sites": [["Li", "2a", 0, 0, 0], ["Sm", "4e", 0.2269, 0.0755, 0.7453], ["Ir", "2d", 0.5, 0, 0.5], ["O", "4e", 0.1437, 0.1869, 0.4481], ["O", "4e", 0.2755, 0.7132, 0.4477], ["O", "4e", 0.3517, 0.032, 0.2503]], "relaxed_in": "r²SCAN", "before_relaxation": {"source": "a measured one from the Crystallography Open Database", "space_group": "P2_1/c", "cell": {"a": 5.374, "b": 5.748, "c": 9.308, "beta": 124.89}, "sites": [["Li", "2a", 0, 0, 0], ["Sm", "4e", 0.2301, 0.0726, 0.7483], ["Ir", "2d", 0.5, 0, 0.5], ["O", "4e", 0.1513, 0.185, 0.4518], ["O", "4e", 0.268, 0.709, 0.4455], ["O", "4e", 0.3588, 0.0332, 0.2562]]}}, "values": {"formation_energy_eV_per_atom": -2.571, "energy_above_hull_meV_per_atom": 0, "band_gap_eV": 0.32, "gap_is_direct": true, "least_direct_gap_eV": 0.32, "density_g_per_cm3": 8.43, "volume_Å3_per_atom": 11.74, "magnetic_order_without_4f_moments": "antiferromagnetic", "kind_of_order_is_decided_in_this_method": true, "net_moment_without_4f_moments_μB_per_formula_unit": 0.0, "formation_energy_with_spin_orbit_eV_per_atom": -2.573, "band_gap_with_spin_orbit_eV": 0.35, "dimensions_of_bonding": 3, "is_polar": false, "nearest_neighbours_Å": {"Ir–O": 1.93, "Li–O": 2.03, "Sm–O": 2.31}, "neighbours": {"Li": "6 O (2 at 2.03, 2 at 2.10 and 2 at 2.16 Å) [LiO₆ octahedron]", "Sm": "8 O at 2.31 to 2.72 Å [1 more O at 3.17 Å]", "Ir": "6 O (2 at 1.93, 2 at 1.99 and 2 at 2.00 Å) [IrO₆ octahedron]", "O1": "1 Ir at 2.00 Å, 1 Li at 2.10 Å and 3 Sm (1 at 2.34, 1 at 2.54 and 1 at 2.60 Å)", "O2": "1 Ir at 1.93 Å, 1 Li at 2.16 Å and 3 Sm (1 at 2.40, 1 at 2.56 and 1 at 2.72 Å)", "O3": "1 Ir at 1.99 Å, 1 Li at 2.03 Å and 2 Sm at 2.31 and 2.33 Å"}, "shortest_distances_of_other_pairs_Å": {"Li–Sm": 3.08, "Sm–Ir": 3.12, "Sm–Sm": 3.78, "Li–Ir": 3.85}, "lowest_mixture_of_other_formulas": [{"formula": "Sm5Ir2O12", "space_group": "C2/m", "share_of_atoms": 0.633, "formation_energy_eV_per_atom": -2.821, "structure_is_from": "Alexandria"}, {"formula": "Li4IrO5", "space_group": "P-1", "share_of_atoms": 0.25, "formation_energy_eV_per_atom": -1.69, "structure_is_by_analogy": true}, {"formula": "Sm6IrO12", "space_group": "R-3", "share_of_atoms": 0.079, "formation_energy_eV_per_atom": -3.159, "structure_is_from": "Alexandria"}, {"formula": "Sm2IrO6", "space_group": "P2_12_12_1", "share_of_atoms": 0.037, "formation_energy_eV_per_atom": -2.48, "structure_is_by_analogy": true}], "energy_above_that_mixture_meV_per_atom": -19}, "measured": ["Measured at an unlisted temperature: a = 5.374 Å, b = 5.748 Å, c = 9.308 Å and β = 124.89° (Journal of Solid State Chemistry 178, 200, 2005; COD 1535688). The relaxed volume is 0.4% smaller. In the measured cell, the relaxed fractional coordinates put every atom within 0.05 Å of its measured place.", "Measured: volume 11.79 Å³/atom (diffraction)."], "notes_on_the_results": {"notes": ["Through its 6 O, Li shares faces with 2 Sm, edges with 4 Sm, and corners with 2 Sm and 6 Ir. Through its 8 O, Sm shares faces with 1 Li and 1 Ir, edges with 2 Li, 4 Sm and 2 Ir, and corners with 1 Li, 6 Sm and 1 Ir. Through its 6 O, Ir shares faces with 2 Sm, edges with 4 Sm, and corners with 6 Li and 2 Sm.", "The relaxed crystal is itself among the listed phases, one from the Materials Project, and the Materials Project or the COD lists a sample in its space group.", "In VASP's r²SCAN, the gap with spin–orbit coupling is 0.35 eV, against 0.32 eV without it. Spin–orbit coupling changes the gap by at most a third, and on average narrows the direct gaps by under a third of the least one, so the bands are taken not to be inverted by it. Its band edges weren't searched for again with spin–orbit coupling, so its gap with that may be too wide.", "Without a U, the gap in r²SCAN of a compound with moments on an open d shell can be several times too narrow.", "By the formula's charges, its Ir has four 5d electrons, and in an octahedron spin–orbit coupling usually leaves such an ion with no moment (J = 0). So the real crystal may well have no moments on Ir, and no order of them. In our tests K₂OsBr₆ and Ba₂YIrO₆ kept their moments even with the coupling, though both are really non-magnetic (Warzanowski et al., doi:10.1103/PhysRevB.108.125120, 2023; and Hammerath et al., arXiv:1707.06027, 2017)."]}, "run_times": {"relaxation_and_ground_state": ["The learned potential PET-OMat, first guess at the structure, which DFT may not use (20 atoms): 8 s on 4 vCPUs (Intel Xeon).", "Our DFT code, r²SCAN single point, 2 runs (20 atoms): 11 s (90 k-points, light settings) and 21 s (48 k-points, spin-polarised) on 4 vCPUs (AMD EPYC).", "Our DFT code, r²SCAN single point, 16 runs (spin-polarised): from 6 s (20 atoms, 100 k-points, light settings) to 47 s (40 atoms, 96 k-points) on 16 vCPUs (AMD EPYC), summing to 5.7 min.", "Our DFT code, r²SCAN relaxation, 3 runs (spin-polarised): from 36 s (40 atoms, 48 k-points, 6 steps) to 54 s (20 atoms, 168 k-points, 11 steps) on 16 vCPUs (AMD EPYC), summing to 2.4 min.", "Our DFT code, r²SCAN single point with band energies, 3 runs (40 atoms, 96 k-points, spin-polarised): from 80 s (bands at 43 k-points) to 2.5 min (bands at 98 k-points) on 16 vCPUs (AMD EPYC), summing to 5.8 min."]}}